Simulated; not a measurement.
{"formula": "La4SbTeS2", "space_group": "Imma", "property": "relaxed structure and formation energy", "method": {"name": "r²SCAN+rVV10", "program": "dft"}, "notes": ["A learned potential took the relaxation's first steps, and DFT finished it. No distortion of lower symmetry was looked for, except any that an order of spins or orbitals brings, so the crystal may be unstable against one.", "The values with spin–orbit coupling rest on a further run, with no atom moved. All the others leave it out.", "The hull is built from a list of measured and predicted phases of these elements, in the same method. Most of those were relaxed by a learned potential and then loosely by DFT, which in a few left the potential's cell as it was.", "The states at the Fermi level are averaged over about 0.1 eV.", "A label such as La1 counts that element's sites, in the structure's order.", "The formation energy is relative to double hcp La, rhombohedral Sb, trigonal Te and orthorhombic S₈.", "Our list of phases has no other structure of this formula, so none was compared."], "structure": {"cell": {"a": 8.687, "b": 8.798, "c": 12.373}, "sites": [["La", "8h", 0, 0.0233, 0.7418], ["La", "8i", 0.2336, 0.25, 0.5115], ["Sb", "4a", 0, 0, 0], ["Te", "4c", 0.25, 0.25, 0.25], ["S", "4b", 0, 0, 0.5], ["S", "4d", 0.25, 0.25, 0.75]], "relaxed_in": "r²SCAN+rVV10", "before_relaxation": {"source": "a calculated one from the Alexandria database", "space_group": "Imma", "cell": {"a": 8.71, "b": 8.826, "c": 12.398}, "sites": [["La", "8h", 0, 0.0237, 0.7415], ["La", "8i", 0.2331, 0.25, 0.5116], ["Sb", "4a", 0, 0, 0], ["Te", "4c", 0.25, 0.25, 0.25], ["S", "4b", 0, 0, 0.5], ["S", "4d", 0.25, 0.25, 0.75]]}}, "values": {"formation_energy_eV_per_atom": -2.055, "energy_above_hull_meV_per_atom": 41, "cohesive_energy_eV_per_atom": 5.6, "band_gap_eV": 0.0, "states_at_fermi_level_per_eV_per_atom": 0.48, "unenhanced_sommerfeld_coefficient_mJ_per_K2_per_mol_of_atoms": 1.13, "density_g_per_cm3": 6.1, "volume_Å3_per_atom": 29.55, "magnetic_order": "none", "formation_energy_with_spin_orbit_eV_per_atom": -2.054, "band_gap_with_spin_orbit_eV": 0.0, "states_at_fermi_level_with_spin_orbit_per_eV_per_atom": 0.48, "dimensions_of_bonding": 3, "is_polar": false, "nearest_neighbours_Å": {"La–S": 2.95, "La–Sb": 3.2, "La–Te": 3.24}, "neighbours": {"La1": "3 S (2 at 2.95 and 1 at 3.00 Å), 1 Sb at 3.20 Å, 2 Te at 3.24 Å and 3 La (1 at 3.99 and 2 at 4.03 Å)", "La2": "3 S (1 at 2.95 and 2 at 3.00 Å), 2 Sb at 3.20 Å, 1 Te at 3.24 Å and 3 La (2 at 4.03 and 1 at 4.06 Å)", "Sb": "6 La at 3.20 Å [octahedron, angles 85 to 95°]", "Te": "6 La at 3.24 Å", "S1": "6 La at 3.00 Å", "S2": "6 La at 2.95 Å"}, "lowest_mixture_of_other_formulas": [{"formula": "LaS", "space_group": "Fm-3m", "share_of_atoms": 0.5, "formation_energy_eV_per_atom": -2.466, "structure_is_from": "the Materials Project"}, {"formula": "La2SbTe", "space_group": "R-3m", "share_of_atoms": 0.5, "formation_energy_eV_per_atom": -1.725, "structure_is_by_analogy": true}], "energy_above_that_mixture_meV_per_atom": 41}, "notes_on_the_results": {"notes": ["Through its 2 Te and 3 S, La1 shares edges with 8 La, and corners with 9 La (La–S/Te–La 93 to 180°). Through its 1 Te and 3 S, La2 shares edges with 5 La, and corners with 10 La (La–S/Te–La 93 to 180°). That count leaves out Sb.", "No lower state came from starting with parallel spins."], "on_the_method": {"known_error": "On compounds with a large volume per atom in our tests, it missed measured formation enthalpies by 0.06 eV per atom and volumes by 1.7% on average. Its competing phases and elements may have used any of our builds. Put on one zero, their energies agreed within 0.13 meV per atom in nine of ten, but about one magnetic run in fifty ended in another state."}}, "run_times": {"relaxation_and_ground_state": ["The learned potential PET-MAD, first guess at the structure, which DFT may not use (16 atoms): 18 s on 4 vCPUs (Intel Xeon).", "r²SCAN+rVV10 single point, 2 runs (16 atoms): 18 s (3×3×3 k-mesh, spin-polarised) and 21 s (72 k-points, light settings) on 4 vCPUs.", "r²SCAN+rVV10 single point, 3 runs (16 atoms): from 13 s to 18 s (both of those: 72 k-points, spin-polarised, light settings) on 16 vCPUs, summing to 45 s.", "r²SCAN+rVV10 relaxation, 2 runs (16 atoms, 4 steps): 10 s (72 k-points) and 25 s (192 k-points) on 16 vCPUs (AMD EPYC).", "r²SCAN+rVV10 single point with band energies (16 atoms, 5×5×5 k-mesh, bands at 95 k-points): 27 s on 16 vCPUs (AMD EPYC).", "r²SCAN+rVV10 single point with density of states (16 atoms, 48 k-points, 384-point k-mesh for the density of states): 14 s on 16 vCPUs (AMD EPYC).", "r²SCAN+rVV10+SOC single point with density of states (16 atoms, 48 k-points, 384-point k-mesh for the density of states): 68 s on 16 vCPUs (AMD EPYC).", "Together these used 54 vCPU-minutes."]}}